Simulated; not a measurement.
{"formula": "La3CuSnSe7", "space_group": "P6_3", "property": "band gap under pressure", "method": {"name": "r²SCAN+rVV10, from cells of slightly less and more volume with the shape and atoms relaxed, at 0 K", "program": "dft", "known_error": "In our tests of r²SCAN on nine mostly stiff crystals without moments, the gap's dE/d ln V was on average 1.0 eV from the measured one and its dE/dP 7 meV per GPa, though a soft crystal's error per GPa can be many times that."}, "notes": ["The slopes leave out spin–orbit coupling, which can change them.", "The remaining notes are on the crystal's structure and ground state.", "r²SCAN+rVV10 puts Cu's and Ag's filled d levels too high, so such a compound's gap is typically 0.6 to 1.1 eV too narrow, and can close."], "caution": "Some of these results are doubtful; see the notes after them.", "values": {"gap_slope_with_pressure_meV_per_GPa": 0.3, "gap_slope_with_log_volume_eV": -0.02, "least_direct_gap_slope_with_log_volume_eV": -0.12, "hydrostatic_bulk_modulus_GPa": 54.5}, "structure": {"cell": {"a": 10.719, "c": 6.313}, "sites": [["La", "6c", 0.1372, 0.3561, 0], ["Cu", "2a", 0, 0, 0.4624], ["Sn", "2b", "1/3", "2/3", 0.5805], ["Se", "2b", "1/3", "2/3", 0.1865], ["Se", "6c", 0.0858, 0.5702, 0.7452], ["Se", "6c", 0.099, 0.2532, 0.475]], "relaxed_in": "r²SCAN+rVV10", "starting_structure": "a calculated one from the Materials Project"}, "ground_state": {"method": "r²SCAN+rVV10", "program": "dft", "energy_above_hull_meV_per_atom": 0, "band_gap_eV": 1.58, "band_gap_with_spin_orbit_eV": 1.5, "magnetic_order": "none"}, "notes_on_the_results": {"notes": ["With 2% less and more volume (steps of 0.02 in ln V), and the shape and atoms relaxed, the pressure changes by +1.15 and −1.04 GPa, which is a bulk modulus of 54.5 GPa. Each 1% of volume changes a by 0.28% and c by 0.45%.", "The r²SCAN+rVV10 gap changes by 0 meV when squeezed and by 0 meV when stretched, so dE/d ln V is −0.02 eV and dE/dP is 0.3 meV per GPa.", "The least direct gap changes by +2 meV when squeezed and by −3 meV when stretched, so its dE/d ln V is −0.12 eV and its dE/dP is 2.1 meV per GPa.", "A slope of under 1 eV in the volume is within the method's error, so even its sign is unsure."]}, "run_times": {"this_property": ["r²SCAN+rVV10 relaxation in a fixed cell, 7 runs (24 atoms, 96 k-points): from 31 s (1 step) to 1.8 min (5 steps) on 16 vCPUs (AMD EPYC), summing to 7.5 min.", "r²SCAN+rVV10 single point with band energies, 3 runs (24 atoms, 36 k-points, bands at 35 k-points): 43 to 53 s each on 16 vCPUs (AMD EPYC), summing to 2.4 min.", "Together these used 2.6 vCPU-hours."]}}